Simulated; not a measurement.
{"formula": "Ti3Nb2Mn", "space_group": "P2_1/m", "property": "magnetocrystalline anisotropy and orbital moments", "method": {"name": "r²SCAN with spin–orbit coupling, in the projected form, by second variation, summed by tetrahedra, without the spins' canting", "program": "dft", "known_error": "On 20 ferromagnetic metals in our tests, given their measured structures and orders, it had the measured easy direction for 16 and the anisotropy constant within a factor of two for 10, but another order can reverse its sign. r²SCAN has no unique form for spins that can tilt. On 60 random magnets with small cells, in the DFT code but with smearing, older PAW data and coarser k-meshes, the spin–orbit part in its multicollinear form, which we trust less, differed from the projected form's by a median of 21%, and had the other sign for 6."}, "notes": ["The anisotropy is for 0 K, and includes the dipolar energy. We haven't tested the orbital moments against measurements.", "An element's sites are numbered as they come in the structure.", "The remaining notes are on the crystal's structure and ground state.", "r²SCAN can give a metal moments that are too large, or that the real one lacks, and can choose the wrong order."], "values": {"anisotropy_constant_MJ_per_m3": 0.086, "anisotropy_energy_meV_per_magnetic_atom": 0.054, "easy_axis": "[1 0 −0.28]", "hard_axis": "b", "direction_is_clear_of_the_k_point_error": true, "orbital_moments_μB": {"spins along [1 0 −0.28]": {"Ti1": -0.016, "Ti2": -0.015, "Ti3": -0.021, "Nb1": -0.008, "Mn": 0.004}, "spins along [0.57 0 1]": {"Ti1": -0.014, "Ti2": -0.01, "Ti3": -0.023, "Nb1": -0.006, "Mn": 0.007}}}, "structure": {"cell": {"a": 5.555, "b": 4.557, "c": 7.989, "beta": 89.07}, "sites": [["Ti", "2e", 0.0005, 0.25, 0.2377], ["Ti", "2e", 0.3206, 0.25, 0.9221], ["Ti", "2e", 0.5002, 0.25, 0.2454], ["Nb", "2e", 0.1791, 0.25, 0.5826], ["Nb", "2e", 0.6784, 0.25, 0.5873], ["Mn", "2e", 0.8302, 0.25, 0.9227]], "relaxed_in": "r²SCAN", "starting_structure": "a calculated one from the Alexandria database"}, "ground_state": {"method": "r²SCAN", "program": "dft", "energy_above_hull_meV_per_atom": 28, "magnetic_order": "ferrimagnetic"}, "notes_on_the_results": {"notes": ["Spin–orbit coupling is added to the collinear state by second variation. In r²SCAN the spin moments within atomic spheres are Ti1 0.73, Ti2 0.94, Ti3 1.02, Nb1 −0.17, Nb2 0.11, Mn −3.21 μB. The magnetic atoms are taken to be those of Mn.", "The easiest direction is [1 0 −0.28]. Spins along [0.57 0 1] cost 0.054 meV per magnetic atom more, and along b, the hardest, 0.248. The barrier between the first two is K = 0.086 MJ/m³, to within about 0.028 from the k-points and how they are summed.", "In meV per magnetic atom, the energy along [0.57 0 1] less that along [1 0 −0.28] is made of +0.041 from spin–orbit coupling in second variation with smearing, +0.036 from removing the smearing and −0.023 from the dipolar fields between the atoms (without a sample's shape). Half the change in each element's spin–orbit energy is Ti −0.018, Nb +0.097, Mn −0.040. That splits what two elements cause together equally between them, and would add up to the first part if second order were exact. The shares leave out what removing the smearing adds, so they are at best a rough guide to which element causes the anisotropy.", "Orbital moments are means over a site's atoms, projected on orthogonalised (Löwdin) atomic orbitals, in second variation, and positive where parallel to the atom's spin.", "The dipolar part is summed over the spin density of the run without spin–orbit coupling. It leaves out each atom's field on itself, taking an atom to be all the points that lie nearest to it.", "In its projected form, r²SCAN sees the spin density only along the direction that is being tested, so a tilt of the spins away from that direction has no exchange field. Symmetry lets the spins cant when they lie along some of these directions. The projected form leaves out the energy of that canting, which can exceed the whole anisotropy, and reverse its sign.", "The finest k-mesh has 1,536 points. The directions' energies are summed on it by tetrahedra, which have no smearing but converge more slowly with the k-mesh. The density, the spin and orbital moments and the elements' shares have a Gaussian smearing of 0.1 eV. The PAW data and the cutoff, of 528 eV, are the defaults of the DFT code."]}, "run_times": {"this_property": ["r²SCAN single point (12 atoms, 192 k-points, spin-polarised): 31 s on 8 vCPUs (Intel Xeon).", "NumPy and SciPy, dipolar sum over the spin density: 5 s on 8 vCPUs (Intel Xeon).", "r²SCAN single point with force-theorem magnetic anisotropy, continued from the converged state (12 atoms, 192 k-points, 1,536-point k-mesh for the non-self-consistent bands, spin-polarised): 4.1 min on 8 vCPUs (Intel Xeon).", "Together these used 38 vCPU-minutes."]}}